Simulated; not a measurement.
{"series": "N adatoms on faces of Cu", "what_changes": "the face", "about": "These values are gathered from the members' own records, and the series may have further members that aren't given here. A pair of members is compared in the methods that have both. The methods disagree on it if two put it in opposite orders, each by more than any stated margin, and it's otherwise too close to tell if one is within that margin. Signs are counted likewise. A percentage is null where the mean size is within the margin. Agreement between methods doesn't show that they're right.", "quantities": [{"quantity": "barrier for hopping, in the easiest direction, in eV", "methods_and_checks": ["Plane-wave PAW in the DFT code. Sites and paths were searched on a learned potential that was corrected to each member's first method, and were converged in every semilocal one, while any hybrid's values are single points. A barrier for hopping is the highest saddle on the lowest route that was found from the adatom's lowest site to a copy of it, less that site's energy. On flat faces, mostly of metals, r²SCAN+rVV10's barriers have a median error of 26% against 87 measurements, which misses our mark of 20%."], "members": [{"member": "Cu(100)", "r²SCAN+rVV10": 1.742}, {"member": "Cu(110)", "r²SCAN+rVV10": 0.396, "PBEsol": 0.368, "RPBE": 0.314}, {"member": "Cu(111)", "r²SCAN+rVV10": 0.272, "PBEsol": 0.286, "RPBE": 0.28}], "agreement": {"margin": 0.02, "all methods": {"on_each_member's_sign": {"agree": 2, "disagree": 0}, "on_each_pair's_order": {"agree": 1, "disagree": 0}}, "PBEsol against r²SCAN+rVV10": {"on_each_member's_sign": {"agree": 2, "disagree": 0}, "on_each_pair's_order": {"agree": 1, "disagree": 0}, "mean_difference": -0.007, "mean_absolute_difference_as_percent_of_the_mean_size": 6.3, "mean_absolute_difference_in_changes_between_members_as_percent_of_their_mean_size": 33.9}, "RPBE against r²SCAN+rVV10": {"on_each_member's_sign": {"agree": 2, "disagree": 0}, "on_each_pair's_order": {"agree": 1, "disagree": 0}, "mean_difference": -0.037, "mean_absolute_difference_as_percent_of_the_mean_size": 13.5, "mean_absolute_difference_in_changes_between_members_as_percent_of_their_mean_size": 72.6}}}, {"quantity": "adsorption energy, in eV", "methods_and_checks": ["Plane-wave PAW in the DFT code. Sites and paths were searched on a learned potential that was corrected to each member's first method, and were converged in every semilocal one, while any hybrid's values are single points. An adsorption energy is from the clean slab and the free atom, and is negative where the atom binds. Against 26 measured adsorption energies of metal atoms, nearly all on metals, r²SCAN+rVV10's median error is 26% (0.53 eV; always guessing the measured median gives 15%), and it binds too strongly in 21. That misses our mark of 10%."], "members": [{"member": "Cu(100)", "r²SCAN+rVV10": -4.619, "PBEsol": -5.257, "RPBE": -4.186}, {"member": "Cu(110)", "r²SCAN+rVV10": -4.092, "PBEsol": -4.717, "RPBE": -3.712}, {"member": "Cu(111)", "r²SCAN+rVV10": -3.424, "PBEsol": -4.12, "RPBE": -3.303}], "agreement": {"margin": 0.02, "all methods": {"on_each_member's_sign": {"agree": 3, "disagree": 0}, "on_each_pair's_order": {"agree": 3, "disagree": 0}}, "PBEsol against r²SCAN+rVV10": {"on_each_member's_sign": {"agree": 3, "disagree": 0}, "on_each_pair's_order": {"agree": 3, "disagree": 0}, "mean_difference": -0.653, "mean_absolute_difference_as_percent_of_the_mean_size": 16.1, "mean_absolute_difference_in_changes_between_members_as_percent_of_their_mean_size": 5.9}, "RPBE against r²SCAN+rVV10": {"on_each_member's_sign": {"agree": 3, "disagree": 0}, "on_each_pair's_order": {"agree": 3, "disagree": 0}, "mean_difference": 0.311, "mean_absolute_difference_as_percent_of_the_mean_size": 7.7, "mean_absolute_difference_in_changes_between_members_as_percent_of_their_mean_size": 26.1}}}]}